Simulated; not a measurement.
{"formula": "AcAgCl4", "space_group": "C2/m", "property": "refractive index and optical absorption", "method": {"name": "r²SCAN+rVV10 by independent particles, moved to HSE06's gap, without excitons, local fields, phonons or spin–orbit coupling", "program": "dft", "known_error": "In our tests on 54 crystals with direct gaps over 1.2 eV, it missed the refractive index measured below the gap by 3% on average, while Abbe numbers were about a quarter too high, and absorption near the edge was often only half the measured."}, "notes": ["The onsets rest on HSE06's gap, which is too narrow in such halides, and leave out excitons, which lower a real edge and so take back part of that error. In our tests on five, that gap lay from 1.5 eV under the measured edge of absorption to 0.3 above it.", "Coordinates of k are in the reciprocal axes of the conventional cell.", "The remaining notes are on the crystal's structure and ground state.", "r²SCAN+rVV10 puts Cu's and Ag's filled d levels too high, so such a compound's gap is typically 1 to 2 eV too narrow, and can close."], "values": {"refractive_index_at_long_wavelengths": 1.84, "electronic_permittivity": 3.39, "refractive_index_at_589_nm": 1.87, "refractive_index_at_589_nm_by_polarisation": {"at 29° from a": 1.85, "along b": 1.88, "at 39° from c": 1.89}, "birefringence_at_long_wavelengths": 0.036, "birefringence_at_589_nm": 0.039, "abbe_number": 41, "onset_of_direct_absorption_at_1_per_μm_eV": 5.09, "onset_above_band_gap_eV": 0.96, "onset_of_direct_absorption_at_10_per_μm_eV": 6.32, "direct_absorption_at_589_nm_per_μm": 0, "efficiency_of_an_ideal_solar_cell_0.5_μm_thick_by_direct_absorption_percent": 0.0}, "structure": {"cell": {"a": 6.978, "b": 6.951, "c": 6.838, "beta": 99.74}, "sites": [["Ag", "2a", 0, 0, 0], ["Ac", "2d", 0, 0.5, 0.5], ["Cl", "8j", 0.2088, 0.2521, 0.2463]], "relaxed_in": "r²SCAN+rVV10", "starting_structure": "a calculated one from the Alexandria database"}, "ground_state": {"method": "r²SCAN+rVV10", "program": "dft", "energy_above_hull_meV_per_atom": 89, "magnetic_order": "none"}, "notes_on_the_results": {"notes": ["Every transition is moved up by 1.08 eV, which makes the least direct gap 4.23 eV, as in HSE06. The band gap in HSE06 is 4.13 eV, and without phonons nothing is absorbed between the two.", "The transition across r²SCAN+rVV10's least direct gap, at the zone-boundary point k = (0, 1, 0), is forbidden or nearly so: its Kane energy 2|p|²/m is under 0.01 eV. No transition at that point up to 3.0 eV higher has a mean Kane energy of 1 eV.", "Direct absorption that is under 1 per μm, but can still matter in a thick piece, begins at the least direct gap of 4.23 eV.", "Some polarisation reaches 1 per μm at 4.86 eV, and at 5.76 eV all of them do, a spread of 0.90 eV. The first polarisation lies along b and the last nearly perpendicular to the bc plane, 90° apart.", "Up to 11 eV, the mean ε₂, smoothed by 0.1 eV, has a peak of 5.8 at 9.9 eV."]}, "run_times": {"this_property": ["HSE06 single point with band energies (6 atoms, 45 k-points, bands at 5 k-points): 18 s on 16 vCPUs (Intel Xeon).", "r²SCAN+rVV10 single point with independent-particle optics, 2 runs (6 atoms, 96 k-points): 26 s (1 k-point for the optics, 26 empty bands) and 5.8 min (42 empty bands, k·p interpolation between the k-points) on 4 vCPUs (Intel Xeon).", "Together these used 30 vCPU-minutes."]}}